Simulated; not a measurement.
{"material": "amorphous Sn₈₀Hf₁₅In₅ oxide", "family": "amorphous oxide semiconductors", "design": {"base": "Sn", "second": "Hf", "second_percent": 15, "third": "In", "third_percent": 5, "fourth": null, "fourth_percent": 0}, "nominal_atomic_percent": {"Hf": 5.04, "In": 1.68, "O": 66.39, "Sn": 26.89}, "method": "One cell of this glass, which learned potentials quenched from the melt and DFT then relaxed. One cell's values scatter about the glass's. Springs kept the hot anions from pairing. So fast a quench leaves more disorder than a real glass has, and the composition may really crystallise or unmix. VASP then calculated the cells in r²SCAN+rVV10 at one k-point, without spin. A cell counts as relaxed if no force is over 0.15 eV/Å. A learned potential proposes how the ions follow a strain or a field, and directions in which it slides are pinned. That can leave one cell's modulus a fifth too high. The moduli are Voigt's averages, an upper bound. Neighbours are counted within 1.32 times the cation's usual distance to its three nearest anions, and their means are over the cations. The mean bond length averages each kind of bond's median. The formation energy is from the elements' crystals and molecules, whose runs had their own cutoff and k-meshes, with no correction. The electrons' responses are plain r²SCAN's. ε∞ is from our DFT code, by perturbation theory on a 3×3×3 mesh, with the cells as VASP had relaxed them. The ions' part of κ is VASP's, with Born charges from a finite field at one k-point. The spectrum is VASP's, of independent electrons on a 3×3×3 mesh, with the empty bands raised by HSE06's shift. Tauc's line is fitted where α is 30,000 to 200,000 per cm, and no gap is given where it ends well below the cells' lowest transitions. The index is at 633 nm, from our DFT code's ε∞, with that spectrum's dispersion.", "check_against_measurements": {"summary": "Against measurements on dense films and bulk glasses of oxides and oxynitrides, this method's mean error, and its root-mean-square error in a change, were: density 1% low and 5% (45 cases); Young's modulus 18% low and 21% (29 cases); index 1% high and 3% (34 cases); dielectric constant κ 3% low and 37% (76 cases); Tauc gap 13% low and 23% (31 cases, and 1 with no value). Over amorphous materials of all sorts, they were 1% high and 2% for 50 bond lengths, and 1% high and 13% for 53 coordination numbers. No formation energy or thermal conductivity was compared. Those cases had ε∞ from VASP's finite field at one k-point, so the index and κ with our DFT code's ε∞ haven't been compared with measurements.", "properties": {"density": {"bar": "met", "least_change_taken_as_resolved": "12%"}, "Young's modulus": {"bar": "missed, with an error in a change of 21% (23% among films), against a bar of 11% and 64% for predicting no change", "least_change_taken_as_resolved": "26%"}, "refractive index": {"bar": "missed, with an error in a change of 4.1% among films, against a bar of 3.5% and 19% for predicting no change", "least_change_taken_as_resolved": "7%"}, "dielectric constant κ": {"bar": "missed, with an error in a change of 37% (45% among films), against a bar of 15% and 90% for predicting no change", "least_change_taken_as_resolved": "57%"}, "mean bond length": {"bar": "missed, with an error in a change of 2.7% among films, against a bar of 2% and 22% for predicting no change", "least_change_taken_as_resolved": "4%"}, "mean coordination number": {"bar": "missed, with an error in a change of 13% (15% among films), against a bar of 10% and 69% for predicting no change", "least_change_taken_as_resolved": "17%"}}}, "atoms_in_the_cell": {"Hf": 5, "In": 2, "O": 67, "Sn": 27}, "density_g_per_cm3": 6.901, "youngs_modulus_gpa": 127.471, "mean_coordination": 5.941, "mean_bond_length_angstrom": 2.086, "formation_energy_ev_per_atom": -2.025, "static_dielectric_constant": 15.556, "refractive_index": 2.112, "tauc_gap_ev": 2.543, "bulk_modulus_gpa": 114.614, "shear_modulus_gpa": 48.481, "electronic_dielectric_constant": 4.264, "hse06_gap_between_levels_at_gamma_ev": 2.3, "failures": [], "structure_from_the_learned_potential": {"cubic_cell_side_angstrom": 10.933, "positions_angstrom": {"Hf": [[0.703, 5.107, 9.459], [8.36, 9.152, 2.231], [5.736, 6.183, 9.129], [2.621, 10.874, 8.294], [2.902, 10.48, 0.408]], "In": [[10.513, 3.192, 2.811], [8.849, 6.366, 7.216]], "O": [[8.552, 2.134, 9.7], [6.919, 9.95, 8.922], [8.921, 4.594, 1.936], [8.877, 0.17, 7.417], [10.605, 2.1, 0.999], [7.247, 10.587, 3.342], [7.191, 1.52, 5.722], [8.586, 5.516, 5.328], [6.27, 5.282, 1.955], [9.28, 8.308, 0.489], [5.148, 9.749, 6.655], [7.63, 10.441, 0.411], [2.74, 0.417, 6.073], [1.341, 10.02, 1.495], [9.985, 5.568, 10.415], [1.769, 0.758, 10.048], [9.236, 2.043, 4.081], [1.564, 6.216, 5.446], [7.185, 3.679, 4.139], [2.352, 4.145, 10.423], [7.15, 4.785, 10.013], [3.767, 8.479, 0.747], [3.782, 6.415, 2.671], [1.256, 3.81, 1.765], [4.942, 10.87, 1.009], [4.199, 5.911, 0.05], [1.454, 6.413, 0.361], [9.587, 10.841, 2.143], [2.868, 1.584, 1.233], [10.56, 5.232, 7.635], [1.636, 8.911, 4.152], [2.327, 4.856, 7.581], [3.233, 1.867, 8.198], [4.031, 7.152, 8.641], [6.323, 8.569, 2.178], [6.086, 2.441, 10.631], [3.366, 10.768, 3.382], [6.424, 7.388, 10.523], [4.626, 3.871, 5.533], [4.165, 6.796, 5.872], [3.619, 3.9, 2.978], [5.282, 1.433, 3.372], [10.063, 8.781, 3.362], [0.303, 6.217, 2.722], [6.099, 1.365, 8.265], [9.918, 10.845, 9.955], [9.295, 8.299, 8.204], [10.665, 10.659, 5.137], [1.201, 1.412, 3.691], [7.766, 2.127, 1.703], [8.478, 7.07, 2.529], [2.033, 2.972, 5.786], [10.37, 2.518, 6.681], [5.2, 4.268, 8.337], [2.477, 8.936, 6.928], [8.044, 3.966, 7.413], [0.627, 0.354, 7.627], [2.098, 9.353, 9.73], [10.215, 7.692, 5.941], [4.843, 8.864, 4.294], [6.746, 6.877, 7.48], [10.541, 4.165, 4.648], [7.644, 9.222, 5.916], [0.301, 3.008, 9.32], [4.203, 10.66, 9.554], [1.398, 6.912, 8.758], [6.169, 6.479, 4.414]], "Sn": [[6.815, 10.897, 6.993], [8.602, 9.273, 9.786], [7.27, 1.659, 3.688], [0.767, 4.463, 6.193], [3.277, 1.898, 3.139], [8.699, 3.358, 5.623], [6.877, 3.131, 8.793], [7.185, 3.855, 0.846], [7.711, 5.529, 3.514], [10.13, 1.471, 8.532], [5.93, 0.376, 10.204], [1.437, 2.455, 0.067], [5.314, 10.262, 2.853], [2.73, 7.56, 10.213], [2.721, 5.104, 1.372], [0.402, 10.39, 3.129], [5.288, 7.15, 1.265], [9.057, 1.0, 0.533], [0.333, 7.393, 4.276], [9.627, 9.5, 6.476], [0.902, 1.269, 5.783], [9.965, 6.444, 1.213], [3.723, 3.409, 7.211], [3.23, 9.654, 5.189], [4.42, 5.382, 4.31], [2.607, 6.949, 7.149], [5.934, 7.974, 5.884]]}}, "structure_relaxed_by_dft": {"cubic_cell_side_angstrom": 10.912, "positions_angstrom": {"Hf": [[0.697, 5.091, 9.43], [8.344, 9.131, 2.237], [5.725, 6.176, 9.123], [2.609, 10.839, 8.272], [2.896, 10.462, 0.423]], "In": [[10.51, 3.17, 2.806], [8.832, 6.353, 7.215]], "O": [[8.525, 2.126, 9.684], [6.889, 9.941, 8.898], [8.911, 4.58, 1.922], [8.853, 0.187, 7.384], [10.595, 2.086, 0.99], [7.238, 10.564, 3.349], [7.161, 1.529, 5.715], [8.579, 5.52, 5.323], [6.257, 5.273, 1.95], [9.276, 8.283, 0.502], [5.13, 9.746, 6.636], [7.6, 10.414, 0.426], [2.733, 0.418, 6.051], [1.323, 9.972, 1.486], [9.956, 5.558, 10.384], [1.759, 0.747, 10.029], [9.226, 2.033, 4.084], [1.578, 6.192, 5.418], [7.171, 3.675, 4.127], [2.361, 4.143, 10.391], [7.138, 4.787, 10.004], [3.77, 8.469, 0.736], [3.761, 6.421, 2.66], [1.273, 3.802, 1.764], [4.936, 10.855, 1.012], [4.225, 5.896, 0.039], [1.453, 6.395, 0.356], [9.566, 10.816, 2.146], [2.866, 1.574, 1.233], [10.54, 5.213, 7.618], [1.642, 8.884, 4.141], [2.32, 4.843, 7.574], [3.201, 1.867, 8.192], [4.021, 7.142, 8.622], [6.317, 8.556, 2.179], [6.052, 2.446, 10.625], [3.355, 10.748, 3.369], [6.455, 7.409, 10.493], [4.617, 3.885, 5.525], [4.153, 6.796, 5.863], [3.644, 3.897, 2.953], [5.273, 1.44, 3.37], [10.039, 8.754, 3.368], [0.314, 6.199, 2.711], [6.077, 1.377, 8.247], [9.862, 10.795, 9.92], [9.263, 8.277, 8.202], [10.646, 10.635, 5.127], [1.193, 1.418, 3.673], [7.755, 2.115, 1.699], [8.457, 7.052, 2.526], [2.04, 2.962, 5.759], [10.356, 2.515, 6.672], [5.186, 4.269, 8.326], [2.461, 8.922, 6.913], [8.023, 3.963, 7.399], [0.616, 0.325, 7.606], [2.091, 9.341, 9.706], [10.232, 7.679, 5.956], [4.838, 8.845, 4.282], [6.726, 6.864, 7.469], [10.523, 4.164, 4.631], [7.64, 9.193, 5.906], [0.299, 2.998, 9.295], [4.19, 10.631, 9.538], [1.378, 6.905, 8.735], [6.153, 6.471, 4.404]], "Sn": [[6.8, 10.887, 6.976], [8.526, 9.208, 9.793], [7.264, 1.653, 3.685], [0.772, 4.448, 6.176], [3.275, 1.904, 3.143], [8.687, 3.361, 5.611], [6.862, 3.132, 8.781], [7.171, 3.843, 0.853], [7.698, 5.521, 3.516], [10.109, 1.453, 8.52], [5.912, 0.381, 10.186], [1.448, 2.451, 0.058], [5.305, 10.246, 2.851], [2.716, 7.553, 10.184], [2.733, 5.096, 1.353], [0.401, 10.364, 3.123], [5.292, 7.146, 1.257], [9.046, 0.986, 0.53], [0.332, 7.37, 4.268], [9.621, 9.484, 6.485], [0.895, 1.266, 5.768], [9.943, 6.418, 1.212], [3.715, 3.397, 7.199], [3.225, 9.632, 5.174], [4.398, 5.393, 4.301], [2.592, 6.937, 7.135], [5.928, 7.964, 5.876]]}}, "run_times": ["r²SCAN response to a field in our DFT code, 4 runs (101 atoms): 32 to 38 s each on one H100."]}